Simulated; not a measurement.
{"formula": "LaGaO3", "space_group": "Pnma", "property": "point defect", "of": {"defect": "Mg on Ga's site"}, "method": {"name": "r²SCAN supercell at one k-point, searched from several starting structures in PBEsol, relaxed in VASP, given its energies by single points in our DFT code, corrected for its size, and set against HSE06's band edges", "program": "VASP 6.6.1 for the supercells' structures, with our DFT code for their energies, our DFT code for the band edges and the permittivity, and pydefect 0.10.1 for the correction", "known_error": "Twenty-four acceptors' levels were 0.26 eV from measured ones on average, and mostly too deep, and localised holes were up to 0.8 eV too deep; formation energies were 0.5 eV off for Schottky and Frenkel pairs, nearly all in halides, and a like calculation of neutral oxygen vacancies was 0.8 eV off. All those tests but the oxygen vacancies' had VASP's energies for the supercells, and not our DFT code's. The cells weren't relaxed again in our DFT code, which would usually change the energies only slightly."}, "notes": ["Charges from +3 to −1 were calculated, in a supercell of 80 atoms whose images lie 11.0 Å apart. There, at one mean-value k-point, away from Γ, VASP relaxed 13 defect structures with PBEsol, and then, with r²SCAN, the best at each charge that the defect held. A relaxation stops, often at its first step in the second functional, once it is predicted to gain under 4 meV more in the first or 8 meV in the second, and that gain is counted. One that runs out of steps may have up to 50 meV left. The size correction (after Kumagai and Oba) uses a static permittivity of 25 to 31 by axis.", "The remaining notes are on the crystal's structure and ground state.", "The gap in r²SCAN is typically 20 to 30% too narrow, by our tests."], "caution": "Some of these results are doubtful; see the notes after them.", "values": {"host_band_gap_eV": 5.42, "stable_charges": [1, 0, -1], "transition_levels": [{"charges": "+1/0", "above_valence_band_eV": null, "below_conduction_band_eV": null}, {"charges": "0/-1", "above_valence_band_eV": 0.67, "below_conduction_band_eV": 4.75, "kind": "hole localised at the defect"}], "formation_energy_with_fermi_level_at_valence_band_top_eV": {"+1": null, "0": 1.51, "-1": 2.18}, "formation_energy_with_fermi_level_in_mid_gap_eV": -0.53, "growth_for_these_energies": {"favours_the_defect": "most", "chemical_potentials_from_elements_at_0_K_eV": {"Mg": -4.85, "Ga": -3.86}, "in_equilibrium_with": ["O₂ gas at 1000 K and 1 bar", "solid La₄Ga₂O₉ from the Materials Project", "solid MgO from the Materials Project"]}, "unpaired_electrons": {"+1": null, "0": 1, "-1": 0}}, "structure": {"cell": {"a": 5.501, "b": 7.782, "c": 5.523}, "sites": [["La", "4c", 0.0203, 0.25, 0.4947], ["Ga", "4a", 0, 0, 0], ["O", "4c", -0.0086, 0.25, 0.9307], ["O", "8d", 0.2262, 0.5371, 0.7267]], "relaxed_in": "r²SCAN", "starting_structure": "a measured one from the Crystallography Open Database"}, "ground_state": {"method": "r²SCAN", "program": "our DFT code", "energy_above_hull_meV_per_atom": 0, "magnetic_order": "none"}, "notes_on_the_results": {"notes": ["Aligned by the mean electrostatic potential, HSE06's valence-band top lies 0.76 eV below r²SCAN's, and its conduction-band bottom 0.27 eV above r²SCAN's, whose gap is 4.38 eV with the supercell's settings. Unless it is said below, a deep level stays put while those edges move, so its depth changes by that edge's shift.", "The formation energies and levels are from single points in our DFT code with r²SCAN, at the same k-point, on the structures that VASP relaxed: the perfect cell's and the defect's at charges of +2, +1, 0 and −1, and also as the trapped hole distorts it. The elements' energies are our DFT code's too, as the chemical potentials are. The structures, the spins, the orbitals that decide which states count and the relaxation that follows a capture are VASP's. So are r²SCAN's own gap and band edges above, and the energy by which the perfect crystal traps a carrier, which therefore compares only roughly with the energies here.", "The level (+1/0) isn't settled, since if the localised hole comes out too deep, it comes out too near the valence band. At the level (0/−1) the hole is localised on and around one O (one with 1 Ga, 4 La and 1 Mg neighbours). Its energy is taken from the orbital that it empties, in the distorted cell with that orbital filled, since r²SCAN would spread it out, and moves with the valence-band top from r²SCAN to HSE06. In our tests holes that spread this far over their neighbours came out 0.2 to 0.3 eV too deep in a cell of the usual size.", "At a charge of −1, it has 6 O at 2.03 Å, where Ga had 6 O at 1.98 Å. At a charge of +1, it has 6 O at 1.91 to 2.06 Å, where Ga had 6 O at 1.98 Å, and one O atom has moved 1.0 Å off its site. At a charge of 0 the defect has the localised hole. 35% of its orbital is on one O, with 45% in all on three more O, up to 5.4 Å away. The first O's bond to Ga, of 1.93 Å, lengthens by 0.05 Å, its bond to Mg, of 2.03 Å, lengthens by 0.02 Å, and its 4 bonds to La, of 2.42 to 3.16 Å, change by between −0.05 and +0.14 Å.", "The following capture's numbers are only for information, and aren't settled, since the carrier is loosely trapped, and in GaN such a one's emission came out 0.8 eV too low. At a charge of 0 the defect can capture an electron from the conduction-band bottom, which frees 4.75 eV. The atoms then move, by 2.1 amu^½ Å in mass-weighted distance, and give 0.74 eV to phonons, so the emission peaks at 4.01 eV. Of that relaxation, 0.33 eV is the correction for the cell's size, mostly for the ions' polarisation beyond it. The motion and its forces are only those within the cell. By the forces that set off that motion, the phonons' mean energy is 50 meV, and so the Huang–Rhys factor is 15. That makes the band 0.45 eV wide at half its height in the cold, and 0.52 eV at 300 K. The two states' parabolas cross 5.5 eV up, which is the classical barrier to capture without light. Any error in HSE06's gap passes into these energies.", "By this method a hole also traps itself in the perfect crystal, by 0.43 eV, so no more than the rest of its depth binds it to the defect.", "O₂ is taken as no richer than at 1000 K and 1 bar, and all else is at 0 K. With the Fermi level less than 3.24 eV below the conduction-band bottom its energy is below zero, so it would form until it had pushed the Fermi level back.", "The charge 0 is stable by only 0.13 eV, which is within this method's error, so it may not be stable at all. This Mg has no valence electron left to give once the defect's charge is −1, so at +1 the further holes are on the host's atoms, some of which may have formed a new bond. Only the nearest neighbours are listed, so longer bonds may be left out. HSE06 often makes so wide a gap too narrow, by a few tenths of an eV or, in the widest, by over 2 eV, so levels may lie further from one edge or both than is given, and one just inside the true gap may be missed. The edges' error also passes into the formation energies of charged states, and of those with a shallow or localised carrier.", "With two or more holes, this defect may have a lower structure than the search found, since two O atoms can then bond, and not every pair was tried. So the values that this is likeliest to change aren't given, and the others are for the structures that were found."]}, "run_times": {"this_property": ["Our DFT code, r²SCAN single point, 7 runs: from 8 s (20 atoms, 36 k-points) to 74 s (80 atoms, 1 k-point, spin-polarised) on 4 vCPUs, summing to 4.8 min.", "Our DFT code, HSE06 single point with band energies (20 atoms, 24 k-points, bands at 4 k-points): 86 s on 16 vCPUs (AMD EPYC).", "Our DFT code, r²SCAN single point with band energies, 2 runs (20 atoms, 72 k-points): 15 s (bands at 4 k-points) and 24 s (bands at 14 k-points) on 4 vCPUs.", "Our DFT code, r²SCAN DFPT Γ-point phonons, permittivity and Born charges with their ground state (20 atoms, 36 k-points, further k-points of its own for the field's response): 46 s on 16 vCPUs (AMD EPYC).", "pydefect, finite-size charge corrections, 21 runs: 2 to 4 s each on 4 vCPUs, summing to 48 s.", "Its runs, timed or not, include those on the perfect crystal, and any on an element, but not those behind its hull of competing phases."]}}